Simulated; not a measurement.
{"formula": "CdSe", "space_group": "P6_3mc", "property": "point defect", "of": {"defect": "Se vacancy", "site": ["Se", "2b", "1/3", "2/3", 0.4379]}, "method": {"name": "r²SCAN+rVV10 supercell at one k-point, searched from several starting structures in PBEsol, corrected for its size, and set against HSE06's band edges", "program": "VASP 6.6.1, with our DFT code for the band edges and the permittivity, and pydefect 0.10.1 for the correction", "known_error": "Seven anion vacancies' levels were 0.6 eV from measured ones on average; formation energies were 0.5 eV off for Schottky and Frenkel pairs, nearly all in halides, and a like calculation of neutral oxygen vacancies was 0.8 eV off."}, "notes": ["The remaining notes are on the crystal's structure and ground state.", "A crystal with this formula and space group has been made, but this one began from another, predicted structure, and needn't have the same arrangement of atoms."], "caution": "Some of these results are doubtful; see the notes after them.", "values": {"host_band_gap_eV": 1.55, "stable_charges": [2, 0], "further_charges_may_be_stable": true, "transition_levels": [{"charges": "+2/0", "above_valence_band_eV": 0.85, "below_conduction_band_eV": 0.71}], "formation_energy_with_fermi_level_at_valence_band_top_eV": {"+2": -0.36, "0": 1.33}, "formation_energy_with_fermi_level_in_mid_gap_eV": 1.19, "growth_for_these_energies": {"favours_the_defect": "most", "chemical_potentials_from_elements_at_0_K_eV": {"Se": -1.45}, "in_equilibrium_with": ["elemental Cd"]}, "opposite_growth": {"chemical_potentials_from_elements_at_0_K_eV": {"Se": 0.0}, "in_equilibrium_with": ["elemental Se"], "adds_to_formation_energy_eV": 1.45}}, "structure": {"cell": {"a": 4.316, "c": 14.081}, "sites": [["Cd", "2a", 0, 0, 0], ["Cd", "2b", "1/3", "2/3", 0.2501], ["Se", "2a", 0, 0, 0.1877], ["Se", "2b", "1/3", "2/3", 0.4379]], "relaxed_in": "r²SCAN+rVV10", "starting_structure": "a calculated one from the Open Quantum Materials Database"}, "ground_state": {"method": "r²SCAN+rVV10", "program": "our DFT code", "energy_above_hull_meV_per_atom": 0, "magnetic_order": "none"}, "notes_on_the_results": {"notes": ["Charges from +2 to 0 were calculated, in a supercell of 56 atoms whose images lie 11.4 Å apart. There, at one mean-value k-point, away from Γ, VASP relaxed eight defect structures with PBEsol, and then, with r²SCAN+rVV10, the best at each charge that the defect held. A relaxation stops, often at its first step in the second functional, once it is predicted to gain under 4 meV more in the first or 8 meV in the second, and that gain is counted. One that runs out of steps may have up to 50 meV left. The size correction (after Kumagai and Oba) uses a static permittivity of 9.7 to 9.9 by axis. Of two sites it is on the one that is lowest at a charge of +2, by 0.01 eV in PBEsol. Its other charges were started only there, and on another site its levels may differ.", "Aligned by the mean electrostatic potential, HSE06's valence-band top lies 0.27 eV below r²SCAN+rVV10's, and its conduction-band bottom 0.24 eV above r²SCAN+rVV10's, whose gap is 1.04 eV with the supercell's settings. Unless it is said below, a deep level stays put while those edges move, so its depth changes by that edge's shift.", "The level (+2/0) takes more than one electron at once (negative U), and there the charge +1 lies 0.64 eV higher by a hydrogen-like estimate.", "At a charge of +2, its 4 nearest Cd (at first 2.64 Å away) move about 0.65 Å outwards. At a charge of 0, its 4 nearest Cd (at first 2.64 Å away) move by up to 0.6 Å outwards and 0.7 Å inwards.", "No run was made at a negative charge, since the search stops where PBEsol shows no level of the defect's own for more electrons, so such a state isn't ruled out.", "With the Fermi level less than 0.18 eV above the valence-band top its energy is below zero, so it would form until it had pushed the Fermi level back.", "The remaining notes are on the crystal's structure and ground state.", "At its size, the gap in r²SCAN+rVV10 is typically 20 to 40% too narrow, by our tests, and can be under half the real one."]}, "run_times": {"this_property": ["Our DFT code, r²SCAN single point, 2 runs (8 atoms): 8 s (54 k-points) and 14 s (243 k-points) on 4 vCPUs (AMD EPYC).", "Our DFT code, r²SCAN single point with band energies, 3 runs (8 atoms): from 9 s (54 k-points, bands at 3 k-points) to 13 s (54 k-points, bands at 46 k-points) on 4 vCPUs (AMD EPYC), summing to 34 s.", "Our DFT code, HSE06 single point (8 atoms, 98 k-points): 45 s on 16 vCPUs (AMD EPYC).", "Our DFT code, r²SCAN DFPT Γ-point phonons, permittivity and Born charges with their ground state (8 atoms, 147 k-points, 400-point k-mesh for the density and further k-points of its own for the field's response): 86 s on 16 vCPUs (AMD EPYC).", "pydefect, finite-size charge corrections, 6 runs: 2 to 3 s each on 4 vCPUs, summing to 14 s.", "Its runs, timed or not, include those on the perfect crystal, and any on an element, but not those behind its hull of competing phases."]}}